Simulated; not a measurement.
{"formula": "FeGe2", "space_group": "I4/mcm", "property": "the formation energy and the cohesive energy", "method": {"name": "the RPA on formation and cohesion, starting from the crystal as relaxed in r²SCAN", "program": "VASP 6.6.1", "as_run": ["VASP calculated the energy by the RPA, with exact exchange, on r²SCAN's orbitals, for the structure that r²SCAN relaxed, and moved no atom."], "by_quantity": ["formation energy, cohesive energy: RPA"], "in_general": "Exact exchange plus correlation in the random-phase approximation (RPA), on r²SCAN's orbitals, for the relaxed crystal, its elements and most free atoms, without vibrations. It takes metals and magnets. In our tests it missed 41 measured formation enthalpies by 0.05 eV per atom on average, and r²SCAN by 0.07. Twelve light insulators' cohesive energies were 0.1 to 0.4 eV per atom below the measurements in Goldzak et al. (2022). VASP gives the exchange and correlation energies. In a second check, our DFT code repeats them for the crystal and most elements, but no free atom. Our own scripts combine and extrapolate runs with several cutoffs, k-meshes, boxes and frozen cores.", "caveats": ["In our two tests on magnetic alloys the RPA was no surer than r²SCAN: both came within 0.02 eV per atom of CoPt's measured formation enthalpy, and bound FePt about 0.1 too strongly.", "The error is judged from the changes with the k-mesh and from tests against a second program. The cohesive energy's error also has an allowance for the free atoms, which is largest, and partly a guess, for an open d shell. Both errors leave out the RPA's own error.", "The RPA's orbitals, r²SCAN's and not PBEsol's, were chosen here partly because they matched measured energies and volumes slightly better, in tests that may have included this crystal."]}, "notes": ["VASP calculated the energy by the RPA, with exact exchange, on r²SCAN's orbitals, for the structure that r²SCAN relaxed, and moved no atom.", "In our two tests on magnetic alloys the RPA was no surer than r²SCAN: both came within 0.02 eV per atom of CoPt's measured formation enthalpy, and bound FePt about 0.1 too strongly.", "The energy of FeGe₂ is raised by an estimated 0.01 eV per atom, in step with its pure elements' when their magnetism is taken from PBEsol's orbitals, which give truer moments.", "Each code has its own such shift, which cancels in a formation energy as far as the atoms keep their elements' moments.", "The exact exchange has a correction for the frozen outer core of Ge, from separate runs with and without those shells in the valence.", "The error is judged from the changes with the k-mesh and from tests against a second program. The cohesive energy's error also has an allowance for the free atoms, which is largest, and partly a guess, for an open d shell. Both errors leave out the RPA's own error. The calculations went as far as 36 k-points for FeGe₂, with reduced cutoffs on the finest mesh."], "values": {"formation_energy_by_the_RPA_in_eV_per_atom": 0.02, "cohesive_energy_by_the_RPA_in_eV_per_atom": 3.96}, "structure": {"cell": {"a": 5.911, "c": 4.918}, "sites": [["Fe", "4a", 0, 0, 0.25], ["Ge", "8h", 0.1546, 0.6546, 0]], "relaxed_in": "r²SCAN", "starting_structure": "a calculated one from the Materials Project"}, "notes_on_the_results": {"notes": ["Formation energy by the RPA: 0.02 ± 0.04 eV per atom, from ferromagnetic bcc Fe (space group Im-3m) and Ge (space group Fd-3m), whose energies were found beforehand. r²SCAN makes the moments of metallic Fe too large, so the magnetic part of its energy is the RPA's on PBEsol's orbitals, which in VASP raises the metal's energy by 0.03 eV for each Fe atom. Solid Fe and Ge are as r²SCAN+rVV10 relaxed them.", "r²SCAN itself gives a formation energy of 0.096 eV per atom.", "Cohesive energy by the RPA: 3.96 ± 0.22 eV per atom, from free atoms, without zero-point motion. For comparison, it gives 4.2 ± 0.6 for ferromagnetic bcc Fe and 3.87 for Ge, in eV per atom.", "r²SCAN itself gives a cohesive energy of 4.05 eV per atom.", "FeGe₂ was run with spin, in the magnetic order that it was relaxed in, and r²SCAN's orbitals give it up to 2.1 μB on an atom."], "on_the_method": {"uncertainty_of_the_calculation": {"formation energy": "0.04 eV per atom", "cohesive energy": "0.22 eV per atom"}}}, "run_times": {"this_calculation": ["Choice of k-meshes: 1 s on 4 vCPUs (AMD EPYC).", "VASP, r²SCAN ground state, 2 runs (12 atoms, spin-polarised): 56 s (2×2×2 k-mesh) and 27 min (12×12×12 k-mesh) on 16 vCPUs (Intel Xeon).", "VASP, RPA@r²SCAN total energy with its ground state (12 atoms, 2×2×2 k-mesh, 460 eV cutoff, all bands, 307 eV response cutoff, spin-polarised): 3.0 h on 32 vCPUs (AMD EPYC).", "VASP, EXX@r²SCAN energy with its ground state, 2 runs (12 atoms, 12 k-points, spin-polarised): 4.9 to 8.9 min each on 16 vCPUs (Intel Xeon).", "VASP, RPA@r²SCAN total energy at reduced cutoffs with its ground state, 3 runs (12 atoms, 380 eV cutoff, bands to 220 eV, 150 eV response cutoff, spin-polarised): from 21 min (2×2×2 k-mesh) to 1.9 h (36 k-points) on 32 vCPUs, summing to 3.2 h.", "Together these used 212 vCPU-hours."]}}